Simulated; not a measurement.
{"series": "Sb in place of the Si on the dangling bonds in a stack of HfO₂ on Si(001)", "what_changes": "the site", "about": "These values are gathered from the members' own records, and the series may have further members that aren't given here. A pair of members is compared in the methods that have both. The methods disagree on it if two put it in opposite orders, each by more than any stated margin, and it's otherwise too close to tell if one is within that margin. Signs are counted likewise. A percentage is null where the mean size is within the margin. Agreement between methods doesn't show that they're right.", "quantities": [{"quantity": "the energy that passivation takes up, in eV, with atoms exchanged with their elements and the Fermi level at mid-gap in Si", "methods_and_checks": ["Plane-wave PAW DFT, with waves that fade out about a cutoff of 510 eV and end at 561, the one k-point (¼, ¼, ¼) and 0.01 eV of Gaussian smearing. The meta-GGA r²SCAN and the screened hybrid HSE06 each relaxed all the atoms, at a fixed lattice. The learned potential PET-MAD proposed the forms. Each defect is in its lowest held charge, and a group such as OH is whole unless a note says otherwise. A layer's band edges are calculated apart, in the same functional on a k-mesh, and lined up by the potential at its inner atoms. They are the bulk material's, and lack a thin layer's confinement, though a monolayer's are those of the lone sheet. A crystal's have r²SCAN's shift from spin–orbit coupling, which nothing else has, and a glass's lie in the tails of its bands. Against 10 measured activation energies of H₂'s reaction with dangling bonds and of the H's loss, with zero-point terms, HSE06 was 0.35 eV off on average (16% of their size). That missed our marks, but beat predicting no change between like cases. The others' mean misses were: HISS 0.36 eV (17%), r²SCAN 0.39 eV (18%). At the Si and Ge of a channel, its barriers counted from H₂ in the gas were on average 0.33 eV too low (21%), and its energies to free an H atom 0.48 eV too high (18%). Some of the measured barriers count from H₂ dissolved in the oxide, which could move that first error by 0.1 eV (6%) either way. Those are all in Si, SiGe, SiC or SiO₂, and no other material's, passivant's or step's energy was checked. r²SCAN's anharmonic X–H stretches were on average 2.6% from 12 measured ones, some of them on free surfaces. That failed our check, as it did no better between like cases than predicting no change. Against 10 measured levels of dangling bonds at Si and SiC under SiO₂, HSE06 was 0.58 eV off on average (28% of the gap). That failed our check, as it did no better between like cases than predicting no change. On Si its +1/0 levels were on average 0.31 eV too low (28%), and its 0/−1 levels 0.13 eV too high (12%). On SiC those of a C adatom over a second-layer C, which may not be the measured centre, were 2.01 eV too high (62%). Against 46 measured levels of main-group defects in bulk crystals, placed in the middle of such stacks' channels, HSE06 gave a value for 43, and was 0.13 eV off on average (7% of the gap). That missed our marks, but beat predicting no change between like cases. Against 24 measured levels of transition metals placed likewise, HSE06 was 0.18 eV off on average (13% of the gap). That passed our check. Against 9 measured levels in insulators, which are less surely assigned, HSE06 gave a value for 7, and was 0.54 eV off on average (8% of the insulator's calculated gap), mostly too low. That missed our marks, but beat predicting no change between like cases. Against 36 measured valence offsets at insulators, HSE06 was 0.73 eV off on average (36% of their size), mostly too low. That missed our marks, but beat predicting no change between like cases. HSE06's isotropic hyperfine couplings were a median of 22% from 9 measured ones. That missed our marks, but beat predicting no change between like cases. For HfO₂ on Si(001), the HSE06 barrier for holes from Si into amorphous HfO₂, as a mean over its interfaces, is 0.20 eV (8%) under the median of 6 laboratories' measurements, which span 0.6 eV. For HfO₂ on Si(001), the HSE06 barrier for electrons from the valence edge of Si into amorphous HfO₂, as a mean over its interfaces, is 0.07 eV (2%) under one laboratory's measurement. "], "members": [{"member": "a dangling bond on Si, backed by three Si, at H111, 0.6 Å into the Si from interface 1, the upper (001) face of Si under HfO₂", "note": "Bare: In r²SCAN charge +1 lies 0.39 eV lower, by its relaxation alone, once the defect has moved to a site nearby, which isn't counted here.", "HSE06": -0.99, "HISS": -1.08, "r²SCAN": -0.97}, {"member": "a dangling bond on Si, backed by three Si, at H124, 0.7 Å into the Si from interface 2, the lower (001) face of Si under HfO₂", "note": "At mid-gap HSE06 has the charge −1 when bare, and 0 with the passivant.", "HSE06": -0.82, "HISS": -1.06, "r²SCAN": -0.78}, {"member": "a dangling bond on Si, backed by two Si and one O, at H113, 0.5 Å into the Si from interface 1, the upper (001) face of Si under HfO₂", "HSE06": -0.16, "HISS": -0.16, "r²SCAN": -0.2}, {"member": "a dangling bond on Si, backed by two Si and one O, at H122, 0.6 Å into the Si from interface 2, the lower (001) face of Si under HfO₂", "HSE06": 0.12, "HISS": 0.12, "r²SCAN": 0.09}], "agreement": {"margin": 0.05, "all methods": {"on_each_member's_sign": {"agree": 4, "disagree": 0}, "on_each_pair's_order": {"agree": 5, "disagree": 0, "too_close_to_tell": 1}}, "HISS against HSE06": {"on_each_member's_sign": {"agree": 4, "disagree": 0}, "on_each_pair's_order": {"agree": 5, "disagree": 0, "too_close_to_tell": 1}, "mean_difference": -0.0825, "mean_absolute_difference_as_percent_of_the_mean_size": 15.8, "mean_absolute_difference_in_changes_between_members_as_percent_of_their_mean_size": 20.3}, "r²SCAN against HSE06": {"on_each_member's_sign": {"agree": 4, "disagree": 0}, "on_each_pair's_order": {"agree": 6, "disagree": 0}, "mean_difference": -0.0025, "mean_absolute_difference_as_percent_of_the_mean_size": 6.2, "mean_absolute_difference_in_changes_between_members_as_percent_of_their_mean_size": 7.3}}}, {"quantity": "the level 0/−1 with the passivant, in eV over the valence edge of Si", "methods_and_checks": ["Plane-wave PAW DFT, with waves that fade out about a cutoff of 510 eV and end at 561, the one k-point (¼, ¼, ¼) and 0.01 eV of Gaussian smearing. The meta-GGA r²SCAN and the screened hybrid HSE06 each relaxed all the atoms, at a fixed lattice. The learned potential PET-MAD proposed the forms. Each defect is in its lowest held charge, and a group such as OH is whole unless a note says otherwise. A layer's band edges are calculated apart, in the same functional on a k-mesh, and lined up by the potential at its inner atoms. They are the bulk material's, and lack a thin layer's confinement, though a monolayer's are those of the lone sheet. A crystal's have r²SCAN's shift from spin–orbit coupling, which nothing else has, and a glass's lie in the tails of its bands. Against 10 measured activation energies of H₂'s reaction with dangling bonds and of the H's loss, with zero-point terms, HSE06 was 0.35 eV off on average (16% of their size). That missed our marks, but beat predicting no change between like cases. The others' mean misses were: HISS 0.36 eV (17%), r²SCAN 0.39 eV (18%). At the Si and Ge of a channel, its barriers counted from H₂ in the gas were on average 0.33 eV too low (21%), and its energies to free an H atom 0.48 eV too high (18%). Some of the measured barriers count from H₂ dissolved in the oxide, which could move that first error by 0.1 eV (6%) either way. Those are all in Si, SiGe, SiC or SiO₂, and no other material's, passivant's or step's energy was checked. r²SCAN's anharmonic X–H stretches were on average 2.6% from 12 measured ones, some of them on free surfaces. That failed our check, as it did no better between like cases than predicting no change. Against 10 measured levels of dangling bonds at Si and SiC under SiO₂, HSE06 was 0.58 eV off on average (28% of the gap). That failed our check, as it did no better between like cases than predicting no change. On Si its +1/0 levels were on average 0.31 eV too low (28%), and its 0/−1 levels 0.13 eV too high (12%). On SiC those of a C adatom over a second-layer C, which may not be the measured centre, were 2.01 eV too high (62%). Against 46 measured levels of main-group defects in bulk crystals, placed in the middle of such stacks' channels, HSE06 gave a value for 43, and was 0.13 eV off on average (7% of the gap). That missed our marks, but beat predicting no change between like cases. Against 24 measured levels of transition metals placed likewise, HSE06 was 0.18 eV off on average (13% of the gap). That passed our check. Against 9 measured levels in insulators, which are less surely assigned, HSE06 gave a value for 7, and was 0.54 eV off on average (8% of the insulator's calculated gap), mostly too low. That missed our marks, but beat predicting no change between like cases. Against 36 measured valence offsets at insulators, HSE06 was 0.73 eV off on average (36% of their size), mostly too low. That missed our marks, but beat predicting no change between like cases. HSE06's isotropic hyperfine couplings were a median of 22% from 9 measured ones. That missed our marks, but beat predicting no change between like cases. For HfO₂ on Si(001), the HSE06 barrier for holes from Si into amorphous HfO₂, as a mean over its interfaces, is 0.20 eV (8%) under the median of 6 laboratories' measurements, which span 0.6 eV. For HfO₂ on Si(001), the HSE06 barrier for electrons from the valence edge of Si into amorphous HfO₂, as a mean over its interfaces, is 0.07 eV (2%) under one laboratory's measurement. "], "members": [{"member": "a dangling bond on Si, backed by two Si and one O, at H113, 0.5 Å into the Si from interface 1, the upper (001) face of Si under HfO₂", "note": "In HSE06 these two charges are never the lowest together.", "HSE06": 1.21, "HISS": 1.42, "TASK": 0.89, "r²SCAN": 0.86}, {"member": "a dangling bond on Si, backed by two Si and one O, at H122, 0.6 Å into the Si from interface 2, the lower (001) face of Si under HfO₂", "note": "In HSE06 these two charges are never the lowest together.", "HSE06": 1.26, "HISS": 1.6, "TASK": 0.86, "r²SCAN": 0.88}], "agreement": {"margin": 0.05, "HISS against HSE06": {"on_each_member's_sign": {"agree": 2, "disagree": 0}, "on_each_pair's_order": {"agree": 0, "disagree": 0, "too_close_to_tell": 1}, "mean_difference": 0.275, "mean_absolute_difference_as_percent_of_the_mean_size": 22.3, "mean_absolute_difference_in_changes_between_members_as_percent_of_their_mean_size": 260.0}, "TASK against HSE06": {"on_each_member's_sign": {"agree": 2, "disagree": 0}, "on_each_pair's_order": {"agree": 0, "disagree": 0, "too_close_to_tell": 1}, "mean_difference": -0.36, "mean_absolute_difference_as_percent_of_the_mean_size": 29.1, "mean_absolute_difference_in_changes_between_members_as_percent_of_their_mean_size": 160.0}, "r²SCAN against HSE06": {"on_each_member's_sign": {"agree": 2, "disagree": 0}, "on_each_pair's_order": {"agree": 0, "disagree": 0, "too_close_to_tell": 1}, "mean_difference": -0.365, "mean_absolute_difference_as_percent_of_the_mean_size": 29.6, "mean_absolute_difference_in_changes_between_members_as_percent_of_their_mean_size": 60.0}}}, {"quantity": "the level 0/−2 with the passivant, in eV over the valence edge of Si", "methods_and_checks": ["Plane-wave PAW DFT, with waves that fade out about a cutoff of 510 eV and end at 561, the one k-point (¼, ¼, ¼) and 0.01 eV of Gaussian smearing. The meta-GGA r²SCAN and the screened hybrid HSE06 each relaxed all the atoms, at a fixed lattice. The learned potential PET-MAD proposed the forms. Each defect is in its lowest held charge, and a group such as OH is whole unless a note says otherwise. A layer's band edges are calculated apart, in the same functional on a k-mesh, and lined up by the potential at its inner atoms. They are the bulk material's, and lack a thin layer's confinement, though a monolayer's are those of the lone sheet. A crystal's have r²SCAN's shift from spin–orbit coupling, which nothing else has, and a glass's lie in the tails of its bands. Against 10 measured activation energies of H₂'s reaction with dangling bonds and of the H's loss, with zero-point terms, HSE06 was 0.35 eV off on average (16% of their size). That missed our marks, but beat predicting no change between like cases. The others' mean misses were: HISS 0.36 eV (17%), r²SCAN 0.39 eV (18%). At the Si and Ge of a channel, its barriers counted from H₂ in the gas were on average 0.33 eV too low (21%), and its energies to free an H atom 0.48 eV too high (18%). Some of the measured barriers count from H₂ dissolved in the oxide, which could move that first error by 0.1 eV (6%) either way. Those are all in Si, SiGe, SiC or SiO₂, and no other material's, passivant's or step's energy was checked. r²SCAN's anharmonic X–H stretches were on average 2.6% from 12 measured ones, some of them on free surfaces. That failed our check, as it did no better between like cases than predicting no change. Against 10 measured levels of dangling bonds at Si and SiC under SiO₂, HSE06 was 0.58 eV off on average (28% of the gap). That failed our check, as it did no better between like cases than predicting no change. On Si its +1/0 levels were on average 0.31 eV too low (28%), and its 0/−1 levels 0.13 eV too high (12%). On SiC those of a C adatom over a second-layer C, which may not be the measured centre, were 2.01 eV too high (62%). Against 46 measured levels of main-group defects in bulk crystals, placed in the middle of such stacks' channels, HSE06 gave a value for 43, and was 0.13 eV off on average (7% of the gap). That missed our marks, but beat predicting no change between like cases. Against 24 measured levels of transition metals placed likewise, HSE06 was 0.18 eV off on average (13% of the gap). That passed our check. Against 9 measured levels in insulators, which are less surely assigned, HSE06 gave a value for 7, and was 0.54 eV off on average (8% of the insulator's calculated gap), mostly too low. That missed our marks, but beat predicting no change between like cases. Against 36 measured valence offsets at insulators, HSE06 was 0.73 eV off on average (36% of their size), mostly too low. That missed our marks, but beat predicting no change between like cases. HSE06's isotropic hyperfine couplings were a median of 22% from 9 measured ones. That missed our marks, but beat predicting no change between like cases. For HfO₂ on Si(001), the HSE06 barrier for holes from Si into amorphous HfO₂, as a mean over its interfaces, is 0.20 eV (8%) under the median of 6 laboratories' measurements, which span 0.6 eV. For HfO₂ on Si(001), the HSE06 barrier for electrons from the valence edge of Si into amorphous HfO₂, as a mean over its interfaces, is 0.07 eV (2%) under one laboratory's measurement. "], "members": [{"member": "a dangling bond on Si, backed by two Si and one O, at H113, 0.5 Å into the Si from interface 1, the upper (001) face of Si under HfO₂", "HSE06": 1.17, "HISS": 1.41, "TASK": 0.95, "r²SCAN": 0.87}, {"member": "a dangling bond on Si, backed by two Si and one O, at H122, 0.6 Å into the Si from interface 2, the lower (001) face of Si under HfO₂", "HSE06": 1.18, "HISS": 1.5, "TASK": 0.92, "r²SCAN": 0.85}], "agreement": {"margin": 0.05, "HISS against HSE06": {"on_each_member's_sign": {"agree": 2, "disagree": 0}, "on_each_pair's_order": {"agree": 0, "disagree": 0, "too_close_to_tell": 1}, "mean_difference": 0.28, "mean_absolute_difference_as_percent_of_the_mean_size": 23.8, "mean_absolute_difference_in_changes_between_members_as_percent_of_their_mean_size": null}, "TASK against HSE06": {"on_each_member's_sign": {"agree": 2, "disagree": 0}, "on_each_pair's_order": {"agree": 0, "disagree": 0, "too_close_to_tell": 1}, "mean_difference": -0.24, "mean_absolute_difference_as_percent_of_the_mean_size": 20.4, "mean_absolute_difference_in_changes_between_members_as_percent_of_their_mean_size": null}, "r²SCAN against HSE06": {"on_each_member's_sign": {"agree": 2, "disagree": 0}, "on_each_pair's_order": {"agree": 0, "disagree": 0, "too_close_to_tell": 1}, "mean_difference": -0.315, "mean_absolute_difference_as_percent_of_the_mean_size": 26.8, "mean_absolute_difference_in_changes_between_members_as_percent_of_their_mean_size": null}}}, {"quantity": "the level −1/−2 with the passivant, in eV over the valence edge of Si", "methods_and_checks": ["Plane-wave PAW DFT, with waves that fade out about a cutoff of 510 eV and end at 561, the one k-point (¼, ¼, ¼) and 0.01 eV of Gaussian smearing. The meta-GGA r²SCAN and the screened hybrid HSE06 each relaxed all the atoms, at a fixed lattice. The learned potential PET-MAD proposed the forms. Each defect is in its lowest held charge, and a group such as OH is whole unless a note says otherwise. A layer's band edges are calculated apart, in the same functional on a k-mesh, and lined up by the potential at its inner atoms. They are the bulk material's, and lack a thin layer's confinement, though a monolayer's are those of the lone sheet. A crystal's have r²SCAN's shift from spin–orbit coupling, which nothing else has, and a glass's lie in the tails of its bands. Against 10 measured activation energies of H₂'s reaction with dangling bonds and of the H's loss, with zero-point terms, HSE06 was 0.35 eV off on average (16% of their size). That missed our marks, but beat predicting no change between like cases. The others' mean misses were: HISS 0.36 eV (17%), r²SCAN 0.39 eV (18%). At the Si and Ge of a channel, its barriers counted from H₂ in the gas were on average 0.33 eV too low (21%), and its energies to free an H atom 0.48 eV too high (18%). Some of the measured barriers count from H₂ dissolved in the oxide, which could move that first error by 0.1 eV (6%) either way. Those are all in Si, SiGe, SiC or SiO₂, and no other material's, passivant's or step's energy was checked. r²SCAN's anharmonic X–H stretches were on average 2.6% from 12 measured ones, some of them on free surfaces. That failed our check, as it did no better between like cases than predicting no change. Against 10 measured levels of dangling bonds at Si and SiC under SiO₂, HSE06 was 0.58 eV off on average (28% of the gap). That failed our check, as it did no better between like cases than predicting no change. On Si its +1/0 levels were on average 0.31 eV too low (28%), and its 0/−1 levels 0.13 eV too high (12%). On SiC those of a C adatom over a second-layer C, which may not be the measured centre, were 2.01 eV too high (62%). Against 46 measured levels of main-group defects in bulk crystals, placed in the middle of such stacks' channels, HSE06 gave a value for 43, and was 0.13 eV off on average (7% of the gap). That missed our marks, but beat predicting no change between like cases. Against 24 measured levels of transition metals placed likewise, HSE06 was 0.18 eV off on average (13% of the gap). That passed our check. Against 9 measured levels in insulators, which are less surely assigned, HSE06 gave a value for 7, and was 0.54 eV off on average (8% of the insulator's calculated gap), mostly too low. That missed our marks, but beat predicting no change between like cases. Against 36 measured valence offsets at insulators, HSE06 was 0.73 eV off on average (36% of their size), mostly too low. That missed our marks, but beat predicting no change between like cases. HSE06's isotropic hyperfine couplings were a median of 22% from 9 measured ones. That missed our marks, but beat predicting no change between like cases. For HfO₂ on Si(001), the HSE06 barrier for holes from Si into amorphous HfO₂, as a mean over its interfaces, is 0.20 eV (8%) under the median of 6 laboratories' measurements, which span 0.6 eV. For HfO₂ on Si(001), the HSE06 barrier for electrons from the valence edge of Si into amorphous HfO₂, as a mean over its interfaces, is 0.07 eV (2%) under one laboratory's measurement. "], "members": [{"member": "a dangling bond on Si, backed by two Si and one O, at H113, 0.5 Å into the Si from interface 1, the upper (001) face of Si under HfO₂", "note": "In HSE06 these two charges are never the lowest together.", "HSE06": 1.13, "HISS": 1.4, "TASK": 1.0, "r²SCAN": 0.88}, {"member": "a dangling bond on Si, backed by two Si and one O, at H122, 0.6 Å into the Si from interface 2, the lower (001) face of Si under HfO₂", "note": "In HSE06 these two charges are never the lowest together.", "HSE06": 1.1, "HISS": 1.39, "TASK": 0.98, "r²SCAN": 0.83}], "agreement": {"margin": 0.05, "HISS against HSE06": {"on_each_member's_sign": {"agree": 2, "disagree": 0}, "on_each_pair's_order": {"agree": 0, "disagree": 0, "too_close_to_tell": 1}, "mean_difference": 0.28, "mean_absolute_difference_as_percent_of_the_mean_size": 25.1, "mean_absolute_difference_in_changes_between_members_as_percent_of_their_mean_size": null}, "TASK against HSE06": {"on_each_member's_sign": {"agree": 2, "disagree": 0}, "on_each_pair's_order": {"agree": 0, "disagree": 0, "too_close_to_tell": 1}, "mean_difference": -0.125, "mean_absolute_difference_as_percent_of_the_mean_size": 11.2, "mean_absolute_difference_in_changes_between_members_as_percent_of_their_mean_size": null}, "r²SCAN against HSE06": {"on_each_member's_sign": {"agree": 2, "disagree": 0}, "on_each_pair's_order": {"agree": 0, "disagree": 0, "too_close_to_tell": 1}, "mean_difference": -0.26, "mean_absolute_difference_as_percent_of_the_mean_size": 23.3, "mean_absolute_difference_in_changes_between_members_as_percent_of_their_mean_size": null}}}]}